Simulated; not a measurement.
{"formula": "Y3SnSe6", "space_group": "Cmc2_1", "property": "Mössbauer parameters", "of": {"nucleus": "119Sn"}, "method": {"name": "r²SCAN+rVV10", "program": "dft", "known_error": "In our tests its isomer shifts missed 27 measured ones by 0.12 mm/s on average, and its splittings were typically a quarter off, and too large for tin(II)."}, "notes": ["The parameters are for atoms at rest. Velocities are for the γ ray of 23.87 keV. The splitting has the sign of eQVzz, for the excited level's tabulated quadrupole moment Q of −132 mb (Stone, IAEA, INDC(NDS)-0833, 2021).", "The isomer shift is against CaSnO₃ or SnO₂, from the density at the nucleus by a straight line that is fitted to the measured shifts of 27 sites. How well it ranks similar crystals hasn't been tested.", "Spin–orbit coupling is left out, which can move the gradients at and beside Sn. In our tests it moved some heavy elements' by next to nothing, and Bi's in Bi₂Se₃ by over half."], "caution": "The crystal's structure or ground state is in some doubt; see the notes after the results.", "structure": {"cell": {"a": 11.07, "b": 13.79, "c": 6.94}, "sites": [["Y", "4a", 0, 0.094, 0], ["Y", "8b", 0.1859, 0.3981, 0.1097], ["Sn", "4a", 0, 0.3271, 0.6192], ["Se", "4a", 0, 0.2675, 0.2523], ["Se", "4a", 0, 0.492, 0.8749], ["Se", "8b", 0.1657, 0.0348, 0.2998], ["Se", "8b", 0.1673, 0.2351, 0.8213]], "relaxed_in": "r²SCAN+rVV10", "starting_structure": "a calculated one from the Alexandria database"}, "values": {"sites": {"Sn": {"isomer_shift_mm_per_s": 2.52, "quadrupole_splitting_mm_per_s": -0.4, "Vzz_1e21_V_per_m2": 4.61, "asymmetry": 0.6, "Vzz_axis": "along a"}}}, "ground_state": {"method": "r²SCAN+rVV10", "program": "dft", "energy_above_hull_meV_per_atom": 70, "magnetic_order": "none"}, "notes_on_the_results": {"notes": ["By Löwdin's projections, Sn's valence shell holds 1.56 s and 1.94 p electrons, of which the p orbital along the axis of Vzz holds 0.60 electrons, and the two across it 0.67 each on average. These counts move charge from anions to cations, so they compare only between sites with like neighbours, and to about 0.03 electron. In our tests an imbalance of under 0.2 electron followed the gradient poorly. In a few test crystals an s electron was worth about +3.6 mm/s of shift, and a p electron −0.4.", "The remaining notes are on the crystal's structure and ground state.", "The crystal's relaxation moved far from the starting structure.", "The ground state's bands, in r²SCAN+rVV10, touch or overlap only slightly, and that functional can close a real gap."]}, "run_times": {"this_property": ["r²SCAN+rVV10 single point with electric field gradients, 2 runs (20 atoms): 53 s (180 k-points) and 86 s (360 k-points) on 16 vCPUs (Intel Xeon).", "r²SCAN+rVV10 single point (20 atoms, 180 k-points): 32 s on 16 vCPUs (AMD EPYC).", "Together these used 46 vCPU-minutes."]}}